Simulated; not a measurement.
{"formula": "Sr5Si2P", "space_group": "I4/mcm", "property": "orbital make-up of the electronic states", "method": {"name": "r²SCAN, with Löwdin's projections of the states", "program": "our DFT code", "known_error": "In our tests on 61 crystals, our DFT code and VASP agreed within 0.05 eV on a centre and 1 point on a share nine times in ten, but another choice of orbitals often changes a share by 10 to 60% of itself, and typically moves a centre by 0.1 eV, or by 0.3 for an early metal's d and 0.7 for a metal's p."}, "notes": ["Our DFT code projects the states on free atoms' orbitals, made orthogonal by Löwdin's method, and our own script averages over energy, so counts and shares are approximate.", "A shell's centre is the mean energy of the middle 80% of its filled states, over all its element's atoms, and its marks are the means around their 10% and 90% points. Its count includes its share of the bonds, so a formally empty shell has one too.", "Energies are from the valence-band top, and states are counted down to −17 eV. A shell may have gaps between its marks, so its centre is a mean and needn't be a level. Weight in a distant band can pull a mark far out, and the centre too.", "The shares of the highest filled and the lowest empty state are means over any states that are degenerate with them. Those within 0.3 eV can differ, since a flatter band nearby can outweigh that state.", "The rest of the states lies in shells that aren't named, such as most elements' outer s, or in no orbital, as between the atoms. At the lowest empty state it is so large that the named shells are a poor description. Most metals' empty p shells aren't projected on, so their neighbours' counts and shares take in part of that weight.", "The empty d shell of Sr is projected on for the shares, and not for the counts.", "The d shell of Sr is wide enough to take in part of the neighbours' states, so its weight in the filled states can be too high.", "The remaining notes are on the crystal's structure and ground state.", "r²SCAN can choose the wrong magnetic order, or give one to a crystal that really has none."], "structure": {"cell": {"a": 8.074, "c": 15.182}, "sites": [["Sr", "4c", 0, 0, 0], ["Sr", "16l", 0.1756, 0.6756, 0.1447], ["Si", "8h", 0.3909, 0.8909, 0], ["P", "4a", 0, 0, 0.25]], "relaxed_in": "r²SCAN", "starting_structure": "a calculated one, made by putting other elements into a structure from the Materials Project or the Crystallography Open Database and relaxing it with the learned potential PET-OMat"}, "values": {"filled_shells": {"Si 3p": {"electrons_per_atom": 4.1, "centre_eV": -1.51, "lower_mark_eV": -3.5, "upper_mark_eV": -0.4}, "P 3p": {"electrons_per_atom": 4.9, "centre_eV": -2.13, "lower_mark_eV": -2.8, "upper_mark_eV": -1.4}}, "shares_within_0.3_eV_of_the_valence_band_top_percent": {"Sr 4d": 47, "Si 3p": 36, "P 3p": 5, "the rest": 13}, "shares_within_0.3_eV_of_the_conduction_band_bottom_percent": {"Sr 4d": 69, "Si 3p": 4, "P 3p": 2, "the rest": 25}, "shares_of_the_highest_filled_state_percent": {"Si 3p": 63, "Sr 4d": 33, "the rest": 5}, "shares_of_the_lowest_empty_state_percent": {"Sr 4d": 52, "Si 3p": 5, "P 3p": 3, "the rest": 40}}, "ground_state": {"method": "r²SCAN", "program": "our DFT code", "energy_above_hull_meV_per_atom": 28, "magnetic_order": "antiferromagnetic"}, "notes_on_the_results": {"notes": ["The remaining notes are on the crystal's structure and ground state.", "Each spin is spread over several atoms or lies between them. The spin density's absolute value adds up to 0.92 μB per formula unit, and the moments within atomic spheres, without their signs, to 0.22. The state that counts as parallel spins has a net moment of 0.98 μB per formula unit."]}, "run_times": {"this_property": ["Our DFT code, r²SCAN single point with density of states, 2 runs (32 atoms, 48 k-points, 196-point k-mesh for the density of states, spin-polarised): 3.6 to 4.4 min each on 16 vCPUs (Intel Xeon).", "Of these, the runs added for the analysis of the shells (methods run: r²SCAN) used 71 vCPU-minutes.", "A calculation may also rest on runs that weren't added for it."]}}